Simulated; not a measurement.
{"formula": "TiNb2Ge2", "space_group": "P4/mbm", "property": "Bader charges", "method": {"name": "r²SCAN, with Bader's analysis of the density", "program": "our DFT code", "known_error": "In our tests on over 100 crystals, our DFT code's and VASP's mean charges of an element differed by 0.01 e in the median, and by about 0.3 e at most, in perchlorates, where our DFT code's match a calculation with all the electrons."}, "notes": ["A Bader charge is not an oxidation state: in a salt it's usually smaller, and in an alloy it also counts how the atoms share the space.", "Our own script averages the atoms' charges, and gives any maximum of the density on a bond between two like atoms of a non-metal or metalloid to those atoms.", "Electrons between the atoms, as in an electride, count as an atom's unless the density has a maximum there."], "structure": {"cell": {"a": 6.776, "c": 3.575}, "sites": [["Ti", "2a", 0, 0, 0], ["Nb", "4h", 0.1694, 0.6694, 0.5], ["Ge", "4g", 0.3671, 0.8671, 0]], "relaxed_in": "r²SCAN", "starting_structure": "a calculated one from the Alexandria database"}, "values": {"mean_charges_e": {"Ti": 1.16, "Nb": 0.71, "Ge": -1.29}, "mean_basin_volumes_Å3": {"Ti": 11.7, "Nb": 16.4, "Ge": 18.8}}, "ground_state": {"method": "r²SCAN", "program": "our DFT code", "energy_above_hull_meV_per_atom": 21, "magnetic_order": "none"}, "run_times": {"this_property": ["Our DFT code, r²SCAN single point with Bader charges (10 atoms, 576 k-points): 34 s on 4 vCPUs (AMD EPYC)."]}}